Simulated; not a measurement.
{"formula": "LiSr2CoN2", "space_group": "P4_2/mnm", "property": "magnetic ground state among collinear orders", "method": {"name": "r²SCAN", "program": "dft", "known_error": "On insulators without a U in our tests, it told rightly whether a magnet has a net moment or is an antiferromagnet in 124 of 135, missed measured ordered moments by 0.4 μB on average, and gave an order to 9 of 22 that really have none. Its competing phases and elements may have used one too. Put on one zero, their energies agreed within 0.13 meV per atom in nine of ten, but about one magnetic run in fifty ended in another state."}, "notes": ["The moments are spins alone, and a site's is that within a sphere whose radius is about 0.4 of its atom's shortest bond."], "caution": "Some of these results are doubtful; see the notes after them.", "values": {"magnetic_order": "ferromagnetic", "kind_of_order_is_decided_in_this_method": true, "net_moment_μB_per_formula_unit": 2.0, "magnetisation_T": 0.22, "site_moments_μB": {"Co": 1.58, "N": 0.14}, "list_of_orders": [{"order": "parallel spins", "energy_meV_per_magnetic_atom": 0}, {"order": "spins opposed in 1/4 of the Co–Co pairs at 5.28 Å, 1/4 at 5.38 Å and half at 7.33 Å", "energy_meV_per_magnetic_atom": 5.2}, {"order": "spins opposed in half of the Co–Co pairs at 5.28 Å, none at 5.38 Å and all at 7.33 Å", "energy_meV_per_magnetic_atom": 9.8}, {"order": "spins opposed in half of the Co–Co pairs at 5.28 Å, half at 5.38 Å and none at 7.33 Å", "energy_meV_per_magnetic_atom": 10.5}, {"order": "spins opposed in all of the Co–Co pairs at 5.28 Å, none at 5.38 Å and none at 7.33 Å", "energy_meV_per_magnetic_atom": 20}]}, "structure": {"cell": {"a": 5.381, "c": 7.329}, "sites": [["Li", "2a", 0, 0, 0], ["Sr", "4d", 0, 0.5, 0.25], ["Co", "2b", 0, 0, 0.5], ["N", "4f", 0.2644, 0.2644, 0]], "relaxed_in": "r²SCAN", "starting_structure": "a calculated one from the Materials Project"}, "measured": ["The measured magnetic order is ferromagnetic (quoted by Hirschberger et al., arXiv:2103.00952, 2021).", "A real order can be non-collinear, or repeat over a longer distance than any of the few arrangements that are calculated."], "ground_state": {"method": "r²SCAN", "program": "dft", "energy_above_hull_meV_per_atom": 0}, "notes_on_the_results": {"notes": ["By their coarse meshes of k-points, the list's energies can be several meV off.", "This is the lowest state found from 13 collinear starts. The list's distances and energies, per Co, are from rougher runs with fewer k-points, on the structure relaxed from parallel spins. With the full k-points, and relaxed only where that promised a gain, the best other state of short period (spins opposed in half of the pairs at 5.28 Å, half at 5.38 Å and all at 7.33 Å) lies 10.8 meV per Co higher. An order that turns over less often, as with two layers up and two down, lies closer to parallel spins, at +5.2 meV per Co with the full k-points, but isn't counted as the best other state. At least one more order whose period is longer than the shortest in its direction lies closer too, and isn't counted either. The list leaves out further states, from +10.8 up.", "Without a U, the gap in r²SCAN of a compound with moments on an open d shell can be several times too narrow."]}}